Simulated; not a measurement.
{"formula": "Ba2YGaTe5", "space_group": "Cmc2_1", "property": "a U for most anions' p and metals' d shells, and the gap", "method": {"name": "ACBN0, starting from the crystal as relaxed in r²SCAN+rVV10", "program": "Octopus 16.4; Quantum ESPRESSO 7.5", "run_in": "PBEsol+U by ACBN0", "as_run": ["Octopus calculated a U, less its J, for each shell below, from its own orbitals and occupations by ACBN0, self-consistently in PBEsol, without spin or spin–orbit coupling and with no atom moved."], "by_quantity": ["band gap: PBEsol with ACBN0's U's"], "in_general": "ACBN0 gives most anions' p shells and most metals' filled or filling d shells a U, from their Hartree–Fock energy, self-consistently in PBEsol without spin–orbit coupling. Its orbitals aren't orthogonalised, which can change gaps by 1 eV. A magnet starts from its ground state's order, and its orbitals' states aren't searched. On 67 crystals, four magnetic, our tests missed measured gaps by 0.5 eV on average, and by up to 2.4. Octopus calculates the U's and the bands, and Quantum ESPRESSO checks the gap with the same U's. Our own scripts read the gaps from them."}, "notes": ["Octopus calculated a U, less its J, for each shell below, from its own orbitals and occupations by ACBN0, self-consistently in PBEsol, without spin or spin–orbit coupling and with no atom moved.", "The band edges were sought on the k-mesh, and at the ground state's own edges and nearest valleys."], "values": {"band_gap_by_ACBN0_in_eV": 0.83, "mean_U_of_the_most_electronegative_anion's_p_shell_by_ACBN0_in_eV": 3.7}, "structure": {"cell": {"a": 4.467, "b": 20.16, "c": 14.149}, "sites": [["Ba", "4a", 0, 0.1215, 0], ["Ba", "4a", 0, 0.1268, 0.3612], ["Y", "4a", 0, 0.204, 0.6625], ["Ga", "4a", 0, 0.4405, 0.2609], ["Te", "4a", 0, 0.0439, 0.653], ["Te", "4a", 0, 0.2969, 0.0175], ["Te", "4a", 0, 0.3126, 0.3168], ["Te", "4a", 0, 0.3518, 0.6795], ["Te", "4a", 0, 0.4984, 0.9207]], "relaxed_in": "r²SCAN+rVV10", "starting_structure": "a measured one from the Crystallography Open Database"}, "notes_on_the_results": {"notes": ["Hubbard U: Ga 3d 19.93, Y 4d 0.10, Te1 5p 3.96, Te2 5p 3.66, Te3 5p 4.01, Te4 5p 3.25 and Te5 5p 3.49 eV. No other shell gets one. A state counts towards a U by its share on that shell, so the U is smaller, often by half, where the shell's band mixes with another.", "Band gap: those U's give 0.83 eV (Quantum ESPRESSO, which checks it, gives 0.86 eV). It is direct. In plain PBEsol, on the same structure, the gap is 0.39 eV."]}, "run_times": {"this_calculation": ["Octopus, PBEsol ACBN0 self-consistent DFT+U ground state with a second run without U (18 atoms, 16 k-points, 26×62×84 real-space grid): 2.4 h on 32 vCPUs (Intel Xeon)."]}}